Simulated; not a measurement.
{"formula": "NbP4O12", "space_group": "C2/c", "property": "orbital make-up of the electronic states", "method": {"name": "r²SCAN, with Löwdin's projections of the states", "program": "our DFT code", "known_error": "In our tests on 61 crystals, our DFT code and VASP agreed within 0.05 eV on a centre and 1 point on a share nine times in ten, but another choice of orbitals often changes a share by 10 to 60% of itself, and typically moves a centre by 0.1 eV, or by 0.3 for an early metal's d and 0.7 for a metal's p."}, "notes": ["Our DFT code projects the states on free atoms' orbitals, made orthogonal by Löwdin's method, and our own script averages over energy, so counts and shares are approximate.", "A shell's centre is the mean energy of the middle 80% of its filled states, over all its element's atoms, and its marks are the means around their 10% and 90% points. Its count includes its share of the bonds, so a formally empty shell has one too.", "Energies are from the valence-band top, and states are counted down to −12 eV. A shell may have gaps between its marks, so its centre is a mean and needn't be a level. Weight in a distant band can pull a mark far out, and the centre too.", "The shares of the highest filled and the lowest empty state are means over any states that are degenerate with them. Those within 0.3 eV can differ, since a flatter band nearby can outweigh that state.", "The rest of the states lies in shells that aren't named, such as most elements' outer s, or in no orbital, as between the atoms. Most metals' empty p shells aren't projected on, so their neighbours' counts and shares take in part of that weight.", "The remaining notes are on the crystal's structure and ground state.", "r²SCAN can choose the wrong magnetic order, or give one to a crystal that really has none."], "caution": "Some of these results are doubtful; see the notes after them.", "values": {"filled_shells": {"Nb 4d": {"electrons_per_atom": 2.7, "centre_eV": -5.26, "lower_mark_eV": -9.9, "upper_mark_eV": 0.0}, "P 3p": {"electrons_per_atom": 0.9, "centre_eV": -8.01, "lower_mark_eV": -11.0, "upper_mark_eV": -4.2}, "O 2p": {"electrons_per_atom": 4.7, "centre_eV": -5.87, "lower_mark_eV": -9.3, "upper_mark_eV": -3.4}}, "shares_within_0.3_eV_of_the_valence_band_top_percent": {"Nb 4d": 75, "O 2p": 17, "P 3p": 3, "the rest": 5}, "shares_within_0.3_eV_of_the_conduction_band_bottom_percent": {"Nb 4d": 74, "O 2p": 17, "P 3p": 4, "the rest": 5}, "shares_of_the_highest_filled_state_percent": {"Nb 4d": 74, "O 2p": 18, "P 3p": 3, "the rest": 4}, "shares_of_the_lowest_empty_state_percent": {"Nb 4d": 74, "O 2p": 16, "P 3p": 5, "the rest": 5}}, "structure": {"cell": {"a": 12.142, "b": 8.369, "c": 10.355, "beta": 121.42}, "sites": [["Nb", "4e", 0, 0.0547, 0.25], ["P", "8f", -0.0004, 0.2638, 0.9729], ["P", "8f", 0.2009, 0.4844, 0.1871], ["O", "8f", 0.0249, 0.2327, 0.4017], ["O", "8f", 0.0281, 0.1245, 0.9058], ["O", "8f", 0.1177, 0.3847, 0.0329], ["O", "8f", 0.1133, 0.3615, 0.6603], ["O", "8f", 0.1856, 0.0431, 0.3251], ["O", "8f", 0.2293, 0.4024, 0.3247]], "relaxed_in": "r²SCAN", "starting_structure": "a calculated one from the Alexandria database"}, "ground_state": {"method": "r²SCAN", "program": "our DFT code", "energy_above_hull_meV_per_atom": 16, "magnetic_order": "antiferromagnetic", "kind_of_order_is_decided_in_this_method": false}, "notes_on_the_results": {"notes": ["What a shell has below the lowest energy that is counted, as in the 2s bands of N, O and F, is left out, so its count can be short. That limit may run through a band here, so the marks and centres of P 3p may depend on it.", "The remaining notes are on the crystal's structure and ground state.", "Learned potentials relaxed some other structures of this formula and put them higher, and DFT didn't calculate them, so one may still be lower.", "The magnetic order is undecided, since the lowest states are too close to rank with confidence.", "The gap depends on the order: in r²SCAN and on the same k-points, another state, with a net moment of 1.0 μB per formula unit, has a gap that is 0.20 eV narrower.", "Without a U, the gap in r²SCAN of a compound with moments on an open d shell can be several times too narrow."]}, "run_times": {"this_property": ["Our DFT code, r²SCAN single point with density of states (34 atoms, 5×5×5 k-mesh, 9×9×9 k-mesh for the density of states, spin-polarised): 9.3 min on 16 vCPUs (AMD EPYC)."]}}